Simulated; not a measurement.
{"formula": "Ba2AgO2Cl", "space_group": "R-3m", "property": "effective masses", "method": {"name": "r²SCAN+rVV10 without spin–orbit coupling or phonons, as the bare bands' conductivity masses, averaged over each edge's carriers at 300 K", "program": "The DFT code and BoltzTraP2 26.3.1", "known_error": "We have no test on bands as narrow as its holes', whose masses depend strongly on the functional, and whose real carriers often hop as small polarons, while in our tests the electrons' masses of 12 semiconductors were 8% off HSE06's."}, "notes": ["A carrier's mass is the harmonic mean over directions.", "The distance to the next band is the least at one k-point, among the states within 0.1 eV of the edge.", "Coordinates of k are in the reciprocal axes of the conventional cell.", "The remaining notes are on the crystal's structure and ground state.", "r²SCAN+rVV10 puts Cu's and Ag's filled d levels too high, so such a compound's gap is typically 0.8 to 1.5 eV too narrow, and can close."], "structure": {"cell": {"a": 4.23, "c": 29.702}, "sites": [["Ag", "3a", 0, 0, 0], ["Ba", "6c", 0, 0, 0.2416], ["O", "6c", 0, 0, 0.068], ["Cl", "3b", 0, 0, 0.5]], "relaxed_in": "r²SCAN+rVV10", "starting_structure": "a calculated one, made by putting other elements into a structure from the Materials Project or the Crystallography Open Database and relaxing it with the learned potential PET-OMat"}, "values": {"electron_mass_mₑ": 1.2, "electron_masses_by_direction_mₑ": {"in the ab plane": 0.87, "along c": 8.0}, "electron_density_of_states_mass_mₑ": 3.0, "effective_density_of_conduction_states_at_300_K_per_cm3": 1.3e+20, "conduction_bottom_at": "zone-boundary point k = (0.5, 0, 0.5)", "distance_to_the_next_conduction_band_eV": 1.52, "hole_mass_mₑ": 6.8, "hole_masses_by_direction_mₑ": {"in the ab plane": 5.1, "along c": 19}, "hole_density_of_states_mass_mₑ": 17, "effective_density_of_valence_states_at_300_K_per_cm3": 1.7e+21, "valence_top_at": "near k = (0.29, 0.28, 1.49)", "distance_to_the_next_valence_band_eV": 0.02}, "ground_state": {"method": "r²SCAN+rVV10", "program": "dft", "energy_above_hull_meV_per_atom": 21, "magnetic_order": "none"}, "run_times": {"this_property": ["r²SCAN+rVV10 single point with band energies, 3 runs (6 atoms, 100 k-points): from 6 s (bands at 1 k-point) to 14 s (bands at 125 k-points) on 4 vCPUs (Intel Xeon), summing to 29 s.", "r²SCAN+rVV10 single point with band energies, 3 runs (6 atoms, 100 k-points): from 6 s to 14 s (both of those: bands at 320 k-points) on 16 vCPUs (Intel Xeon), summing to 28 s.", "BoltzTraP2, band interpolation and Boltzmann transport (6 atoms, 3 bands, 360 irreducible k-points): 5 s on 4 vCPUs (AMD EPYC).", "Together these used 9.7 vCPU-minutes."]}}